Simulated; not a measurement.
{"formula": "BaMnO3", "space_group": "P6_3mc", "property": "relaxed structure and ground state", "method": {"name": "PBE", "program": "VASP 6.6.1", "in_general": "The crystal is relaxed with density functional theory in VASP, a plane-wave PAW code, using PBE, a GGA functional, with spin. DFT starts from a learned potential's guess (PET-MAD or PET-OMat) where that lies near the starting structure, and from the starting structure too where the guess goes far. A few collinear magnetic orders are tried wherever a moment survives, and the relaxation keeps the starting symmetry unless such an order lowers it. All this is at 0 K, for perfectly ordered crystals, without zero-point energy, spin–orbit coupling, a Hubbard U or long-range dispersion forces. VASP gives the energies, forces and stresses, and our own optimiser moves the atoms and the cell, with the stress corrected for the finite cutoff."}, "caution": "Some of these results are doubtful; see the notes after them.", "structure": {"cell": {"a": 5.757, "c": 4.83}, "sites": [["Ba", "2b", "1/3", "2/3", 0], ["Mn", "2a", 0, 0, 0.2167], ["O", "6c", 0.1486, 0.8514, 0.4653]], "relaxed_in": "PBE", "starting_structure": "a calculated one from the Materials Project", "before_relaxation": {"space_group": "P6_3mc", "cell": {"a": 5.721, "c": 4.882}, "sites": [["Ba", "2b", "1/3", "2/3", 0], ["Mn", "2a", 0, 0, 0.2344], ["O", "6c", 0.1477, 0.8523, 0.4842]]}}, "values": {"volume_Å3_per_atom": 13.86, "density_g_per_cm3": 5.76, "formation_energy_eV_per_atom": -2.314, "band_gap_eV": 1.97, "least_direct_gap_eV": 2.01, "magnetic_order": "antiferromagnetic", "net_spin_moment_μB_per_formula_unit": 0.0, "largest_atomic_spin_moment_μB": 2.21}, "measured": ["Measured at an unlisted temperature, in space group P6_3/mmc: a = 5.699 Å and c = 4.815 Å (Cussen and Battle, Chemistry of Materials 12, 831, 2000; COD 4002228). The relaxed volume is 2.4% larger. The relaxed crystal is less symmetric than the measured one: its cell's shape differs by strains of up to 0.5%, and its atoms are displaced by up to 0.13 Å."], "notes_on_the_results": {"notes": ["Relaxed BaMnO₃: space group P6_3mc, 10 atoms in the primitive cell, 13.86 Å³ per atom, 5.76 g/cm³", "Neighbours: Ba has 12 O (6 at 2.89, 3 at 2.91 and 3 at 3.17 Å) [BaO₁₂ anticuboctahedron]. Mn has 6 O (3 at 1.91 and 3 at 1.92 Å) and 2 Mn at 2.42 Å [MnO₆ octahedron, angles 84 to 96°]. O has 2 Mn at 1.91 and 1.92 Å (78° apart) and 4 Ba (2 at 2.89, 1 at 2.91 and 1 at 3.17 Å). The shortest Ba–Mn distance is 3.48 Å.", "DFT ends in this structure both from the starting structure and from a learned potential's guess.", "Formation energy: −2.314 eV per atom, from bcc Ba (space group Im-3m), α-Mn (space group I-43m, taken as ferrimagnetic, unlike the real metal) and O₂ molecules.", "Magnetism: antiferromagnetic, with no net moment. Spins are opposed in all of the Mn–Mn pairs at 2.42 Å. The spins form alternating (001) layers, 2.4 Å apart. The moments within atomic spheres, whose radii are about 0.4 of each atom's shortest bond and so grow with it, are Mn ±2.21 μB.", "This is the lowest state found from 12 collinear starts. On the structure relaxed from parallel spins, rougher runs with fewer k-points give the states these energies in meV per Mn, by the share of Mn–Mn pairs that are opposed: all at 2.47 Å and 2/3 at 5.76 Å, −206; this order (all at 2.47 Å and none at 5.76 Å), −204; half at 2.47 Å and 2/3 at 5.76 Å, −110; half at 2.47 Å and none at 5.76 Å, −108; parallel, 0. With each relaxed and with the full k-points, this state lies 226 meV per Mn below parallel spins. The order that is lowest in the list has no final run to set against this one, so the pattern of the opposed spins is in doubt. The list leaves out further states, from −2.7 up.", "Band gap (PBE): 1.97 eV, indirect, from L to M. The least direct gap is 2.01 eV, at L."], "on_the_method": {"caveats": ["The order that is lowest in the list has no final run to set against this one, so the pattern of the opposed spins is in doubt."]}}, "run_times": {"this_calculation": ["The learned potential PET-OMat, first guess at the structure, which DFT may not use (10 atoms): 10 s on 4 vCPUs (Intel Xeon).", "VASP, PBE single point, 14 runs (10 atoms): from 17 s (80 k-points, light settings) to 94 s (6×6×6 k-mesh, spin-polarised) on 16 vCPUs, summing to 10 min.", "VASP, PBE single point, 7 runs (20 atoms, spin-polarised, light settings): from 78 s (48 k-points) to 3.3 min (108 k-points) on 32 vCPUs, summing to 14 min.", "The learned potential PET-OMat, finite-difference Hessian to precondition DFT's relaxation, 4 runs: from 8 s (10 atoms) to 10 s (20 atoms) on 4 vCPUs (Intel Xeon), summing to 35 s.", "VASP, PBE relaxation, 3 runs (10 atoms, spin-polarised): from 79 s (80 k-points, 2 steps) to 4.2 min (4×4×4 k-mesh, 6 steps) on 16 vCPUs (AMD EPYC), summing to 7.2 min.", "VASP, PBE relaxation (20 atoms, 24 k-points, spin-polarised, 4 steps): 6.7 min on 32 vCPUs (Intel Xeon).", "VASP, PBE single point with band energies, 2 runs (10 atoms, 162 k-points, spin-polarised): 2.2 min (bands at 94 k-points) and 4.7 min (bands at 234 k-points) on 16 vCPUs (AMD EPYC).", "Together these used 18 vCPU-hours."]}}